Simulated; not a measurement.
{"formula": "Li2GeF6", "space_group": "P4_2/mnm", "property": "point defect", "of": {"defect": "Li vacancy"}, "method": {"name": "r²SCAN supercell at one k-point, searched from several starting structures in PBEsol, corrected for its size, and set against HSE06's band edges", "program": "VASP 6.6.1, with our DFT code for the band edges and the permittivity, and pydefect 0.10.1 for the correction"}, "notes": ["Charges from +1 to −1 were calculated, in a supercell of 90 atoms whose images lie 9.9 Å apart. There, at one mean-value k-point, away from Γ, VASP relaxed seven defect structures with PBEsol, and then, with r²SCAN, the best at each charge that the defect held. A relaxation stops, often at its first step in the second functional, once it is predicted to gain under 4 meV more in the first or 8 meV in the second, and that gain is counted. One that runs out of steps may have up to 50 meV left. The size correction (after Kumagai and Oba) uses a static permittivity of 5.6 to 6.3 by axis.", "The remaining notes are on the crystal's structure and ground state.", "The gap of a halide in r²SCAN is typically 25 to 35% too narrow, by our tests."], "caution": "Some of these results are doubtful; see the notes after them.", "values": {"stable_charges": null, "transition_levels": null, "formation_energy_with_fermi_level_at_valence_band_top_eV": null, "formation_energy_with_fermi_level_in_mid_gap_eV": null}, "structure": {"cell": {"a": 4.558, "c": 8.756}, "sites": [["Li", "4e", 0, 0, 0.3384], ["Ge", "2a", 0, 0, 0], ["F", "4f", 0.2805, 0.2805, 0], ["F", "8j", 0.3096, 0.3096, 0.3493]], "relaxed_in": "r²SCAN", "starting_structure": "a calculated one from the Materials Project"}, "ground_state": {"method": "r²SCAN", "program": "our DFT code", "energy_above_hull_meV_per_atom": 0, "magnetic_order": "none"}, "notes_on_the_results": {"notes": ["The band edges are HSE06's, by our DFT code, 8.8 eV apart. Aligned by the mean electrostatic potential, HSE06's valence-band top lies 1.16 eV below r²SCAN's, and its conduction-band bottom 0.47 eV above r²SCAN's, whose gap is 7.19 eV with the supercell's settings. Unless it is said below, a deep level stays put while those edges move, so its depth changes by that edge's shift.", "The defect's levels aren't settled, since at a charge of +1 a run didn't finish or didn't settle.", "The study goes on without counting those runs of the defect, so none of the numbers below is settled. As the Fermi level rises through the gap, the defect's charge goes from 0 to −1. (0/−1) lies 2.66 eV above the valence-band top and 6.15 eV below the conduction-band bottom: its hole traps itself on a single F (one with 1 Ge and 1 Li neighbours). That comes from the closed shell's own orbital, counted from the band edge, which avoids the self-interaction that spreads such a carrier. This level moves with that edge, so HSE06's shift is no part of its depth.", "At a charge of −1, its 6 nearest F (at first 2.00 to 2.05 Å away) move about 0.05 Å outwards. At a charge of 0 the defect has the trapped hole. 94% of its orbital is on one F. The F's bond to Ge, of 1.77 Å, lengthens by 0.35 Å, and its bond to Li, of 1.90 Å, lengthens by 0.29 Å. The F moves 0.23 Å relative to those neighbours.", "Formation energy, not settled: −0.73 eV with the Fermi level in mid-gap (1.01 eV at the valence-band top and −5.14 eV at the conduction-band bottom), under the conditions of growth that favour the defect most, with a chemical potential, counted from the element at 0 K, of −5.90 eV for Li, in equilibrium with F₂ gas at 1000 K and 1 bar and solid LiGeF₅ from Alexandria. Under the conditions that favour it least, it costs 3.06 eV more. Where the energy is below zero, the defect would form until it had moved the Fermi level.", "At a charge of 0 the defect can capture an electron from the conduction-band bottom, which frees 6.15 eV. Its luminescence isn't settled, since its levels aren't, so these numbers are only for information. The atoms then move, by 3.2 amu^½ Å in mass-weighted distance, and give 2.39 eV to phonons, so the emission peaks at 3.76 eV. Of that relaxation, 0.62 eV is the correction for the cell's size, mostly for the ions' polarisation beyond it. The motion and its forces are only those within the cell. By the forces that set off that motion, the phonons' mean energy is 47 meV, and so the Huang–Rhys factor is 51. That makes the band 0.79 eV wide at half its height in the cold, and 0.93 eV at 300 K. The two states' parabolas cross 1.5 eV up, which is the classical barrier to capture without light. Any error in HSE06's gap passes into these energies.", "At a charge of +1 at least one starting structure didn't settle, or rearranged the whole cell, and is left out."], "on_the_method": {"known_error": "This sort of defect wasn't checked systematically, but donors' levels deeper than 0.1 eV were 0.4 eV from measured ones on average, and anion vacancies' 0.6 eV; formation energies were 0.5 eV off for Schottky and Frenkel pairs, nearly all in halides, and a like calculation of neutral oxygen vacancies was 0.8 eV off."}}, "run_times": {"this_property": ["Our DFT code, r²SCAN single point (18 atoms, 75 k-points): 6 s on 4 vCPUs (AMD EPYC).", "Our DFT code, HSE06 single point with band energies (18 atoms, 32 k-points, bands at 1 k-point): 19 s on 16 vCPUs (Intel Xeon).", "Our DFT code, r²SCAN single point with band energies (18 atoms, 128 k-points, bands at 4 k-points): 16 s on 4 vCPUs (Intel Xeon).", "Our DFT code, r²SCAN DFPT Γ-point phonons, permittivity and Born charges with their ground state (18 atoms, 75 k-points, further k-points of its own for the field's response): 36 s on 16 vCPUs (AMD EPYC).", "pydefect, finite-size charge corrections, 16 runs: 2 to 3 s each on 4 vCPUs, summing to 33 s.", "Its runs, timed or not, include those on the perfect crystal, and any on an element, but not those behind its hull of competing phases."]}}